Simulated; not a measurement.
{"material": "amorphous Sb₁₆Te₆₉Se₁₅", "family": "infrared chalcogenide glasses", "design": {"base": "Te", "second": "Se", "second_percent": 15, "third": "Sb", "third_percent": 16, "fourth": null, "fourth_percent": 0}, "nominal_atomic_percent": {"Sb": 16.0, "Se": 15.0, "Te": 69.0}, "method": "One cell of this glass. A learned potential (a NEP) made a melt of about 100 atoms at 1400 K. The DFT code then cooled it on r²SCAN+rVV10's own forces, from 1200 to 300 K at 14 K/ps under 0.3 GPa, at Γ, with large-core PAW datasets, a cutoff of 300 eV, a smearing of 0.15 eV, steps of 10 fs and a loose convergence of the electrons. It then relaxed the atoms and the volume at 0 K, with its usual datasets. One cell's values scatter about the glass's. The load was chosen to bring six trial glasses near their measured densities when a learned potential cooled them. So fast a quench leaves more disorder than a real glass has, and the composition may really crystallise or unmix. The DFT code calculated the cells in r²SCAN+rVV10 at Γ, without spin. A cell counts as relaxed if no force is over 0.15 eV/Å. A learned potential proposes how the ions follow a strain or a field, and directions in which it slides are pinned. That can leave one cell's modulus a fifth too high. The moduli are Voigt's averages, an upper bound. Neighbours are counted within 0.4 Å of the sum of their covalent radii but not across four-membered rings, and their means are over the atoms. The mean bond length averages each kind of bond's median. The formation energy is from the elements' crystals, in the same build and at the same cutoff but on their own k-meshes, with no correction. The electrons' responses are plain r²SCAN's. ε∞ and the Born charges are by perturbation theory, on a shifted 2×2×2 mesh. The spectrum is the DFT code's, of independent electrons on a 2×2×2 mesh, with the empty bands raised by HSE06's shift. Tauc's line is fitted where α is 100,000 to 400,000 per cm. The index is at 1550 nm, from that spectrum alone. The index leaves out the defects' absorption, below the Tauc gap or under 0.25 eV in r²SCAN. From that cut up to the foot of the range of Tauc's fit, or to 0.2 eV above the cut if that is higher, ε₂ is capped by a curve of Tauc's form, (1 − cut/E)², which is scaled to meet the spectrum there, so that ε₂ falls to zero with no step. That shape is a choice. The cut, and the share of ε₂ that the cap keeps, are the whole glass's. A nearly gapless cell's index can be a fifth from the others'. In plain r²SCAN this cell's gap is 0.42 eV at Γ, but 0.26 eV on the spectrum's mesh, so a gap at Γ overstates its band gap.", "check_against_measurements": "None of these values has been checked against measurements.", "atoms_in_the_cell": {"Sb": 16, "Se": 15, "Te": 69}, "density_g_per_cm3": 5.537, "youngs_modulus_gpa": null, "mean_coordination": 2.3, "mean_bond_length_angstrom": 2.778, "formation_energy_ev_per_atom": 0.047, "static_dielectric_constant": 31.831, "refractive_index": 4.263, "tauc_gap_ev": 0.728, "bulk_modulus_gpa": null, "shear_modulus_gpa": null, "electronic_dielectric_constant": 17.21, "hse06_gap_between_levels_at_gamma_ev": 0.644, "failures": [], "structure_relaxed_by_dft": {"cubic_cell_side_angstrom": 15.297, "positions_angstrom": {"Sb": [[9.672, 9.273, 2.686], [6.158, 12.607, 13.266], [7.35, 5.58, 15.105], [3.982, 3.493, 6.028], [1.769, 6.945, 4.94], [8.407, 4.518, 12.642], [6.809, 2.577, 3.51], [7.025, 4.594, 9.027], [13.806, 9.989, 0.717], [13.166, 3.939, 7.137], [9.527, 11.524, 11.278], [3.712, 15.03, 9.18], [13.006, 0.638, 5.211], [2.183, 12.077, 11.005], [9.574, 1.576, 8.269], [2.494, 8.864, 15.203]], "Se": [[1.829, 14.658, 10.953], [13.302, 10.339, 3.224], [7.248, 2.141, 7.144], [3.73, 11.777, 13.162], [15.027, 11.936, 7.795], [8.955, 5.473, 4.131], [9.433, 3.78, 9.631], [3.901, 12.166, 9.044], [5.264, 4.617, 4.062], [7.141, 10.667, 11.857], [2.037, 15.236, 14.886], [7.32, 0.578, 0.147], [0.178, 8.508, 6.245], [1.717, 7.182, 13.247], [3.063, 5.886, 6.971]], "Te": [[3.306, 12.919, 3.569], [1.541, 3.009, 4.66], [8.306, 8.499, 6.743], [14.499, 14.589, 1.614], [14.022, 3.037, 2.746], [1.66, 3.209, 12.459], [4.825, 5.701, 13.812], [4.971, 7.581, 11.067], [5.602, 3.176, 11.064], [11.059, 12.693, 3.298], [14.236, 7.575, 12.72], [0.337, 3.745, 14.909], [12.414, 6.485, 7.902], [11.997, 4.73, 3.582], [3.312, 2.79, 9.52], [10.66, 2.991, 6.016], [9.349, 5.909, 6.767], [3.584, 1.468, 13.592], [10.11, 3.593, 1.361], [9.371, 1.804, 14.48], [2.001, 10.467, 2.979], [15.102, 6.357, 8.8], [4.896, 0.702, 4.469], [5.717, 7.247, 6.653], [9.786, 13.417, 13.333], [7.411, 13.167, 2.424], [10.453, 0.025, 3.994], [0.368, 7.86, 1.43], [7.953, 14.01, 9.482], [12.312, 14.37, 7.49], [1.669, 10.223, 7.598], [2.041, 14.593, 6.848], [7.959, 10.153, 0.561], [12.137, 13.064, 0.801], [14.499, 5.228, 11.264], [13.165, 10.737, 9.122], [12.761, 7.755, 3.52], [5.33, 12.018, 5.938], [8.658, 7.973, 14.295], [1.982, 1.021, 1.995], [11.184, 7.566, 1.082], [4.85, 9.028, 8.614], [11.416, 10.09, 7.1], [11.113, 5.421, 13.1], [4.027, 6.659, 1.049], [11.204, 10.013, 13.016], [7.615, 7.338, 3.171], [6.384, 14.953, 6.634], [5.601, 2.363, 0.911], [14.052, 0.213, 9.322], [14.556, 12.212, 12.928], [11.754, 14.611, 11.69], [9.647, 12.213, 6.785], [6.147, 14.812, 11.395], [0.644, 1.66, 6.974], [12.669, 2.591, 9.663], [7.312, 11.315, 8.183], [3.852, 8.743, 4.276], [2.185, 8.307, 10.994], [7.975, 6.711, 10.78], [13.952, 15.065, 13.324], [12.138, 1.681, 1.051], [4.898, 13.049, 1.253], [6.9, 10.919, 3.934], [2.623, 3.802, 1.421], [12.89, 2.674, 13.806], [14.583, 13.795, 4.231], [0.745, 11.611, 15.17], [11.533, 7.724, 11.503]]}}, "notes_on_the_results": {"why_null": "Values of youngs_modulus_gpa, bulk_modulus_gpa and shear_modulus_gpa that aren't known to be sound are left out."}, "run_times": ["melt and quench on a learned NEP in LAMMPS, and an anneal on PET-MAD-S 1.6, of which only 4 hot melts are used here, 6 runs (100 atoms): 621 to 1,002 s each on 4 vCPUs (AMD EPYC, Intel Xeon).", "r²SCAN+rVV10 dynamics in the DFT code, for one of a quench's four stages, 16 runs (100 atoms): 177 to 266 s each on one H100.", "r²SCAN+rVV10 relaxation, 4 runs (100 atoms): 152 to 673 s each on 8 vCPUs (AMD EPYC, Intel Xeon).", "r²SCAN optical spectrum and HSE06 levels in the DFT code, 4 runs (100 atoms): 152 to 396 s each on 16 vCPUs (AMD EPYC, Intel Xeon).", "r²SCAN+rVV10 elastic constants in the DFT code, with the ions' moves proposed by the learned potential PET-MAD-S 1.6, 4 runs (100 atoms): 272 to 382 s each on 16 vCPUs (AMD EPYC, Intel Xeon).", "r²SCAN response to a field in the DFT code, 3 runs (100 atoms): 36 to 44 s each on one H100.", "r²SCAN+rVV10 force constants in the DFT code, along moves proposed by the learned potential PET-MAD-S 1.6, 3 runs (100 atoms): 195 to 240 s each on 16 vCPUs (AMD EPYC, Intel Xeon)."]}